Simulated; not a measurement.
{"formula": "ZnVP2O7", "space_group": "P-1", "property": "band gap", "method": {"name": "HSE06, without phonons or spin–orbit coupling", "program": "dft", "known_error": "In our tests on seven magnetic oxides of Ti or V, HSE06's gap was 0.9 to 2.2 eV wider than the measured one."}, "notes": ["HSE06's band edges were sought on its k-mesh, at points where the ground state's bands lie at or near their edges, and where its own levels pointed to a narrower gap. So a place that symmetry doesn't fix is usually taken from those bands, and is only rough.", "Excitations within a partly filled d shell can absorb light far below this gap.", "Coordinates of k are in the reciprocal axes of the conventional cell.", "The remaining notes are on the crystal's structure and ground state.", "r²SCAN+U can choose the wrong magnetic order, or give one to a crystal that really has none."], "caution": "The crystal's structure or ground state is in some doubt; see the notes after the results.", "structure": {"cell": {"a": 5.178, "b": 6.561, "c": 7.709, "alpha": 78.57, "beta": 85.08, "gamma": 71.99}, "sites": [["Zn", "2i", 0.1784, 0.3437, 0.3701], ["V", "2i", 0.1622, 0.8409, 0.8529], ["P", "2i", 0.3066, 0.8078, 0.4251], ["P", "2i", 0.2763, 0.3125, 0.8737], ["O", "2i", 0.1403, 0.6495, 0.4329], ["O", "2i", 0.1538, 0.0381, 0.338], ["O", "2i", 0.0881, 0.547, 0.8233], ["O", "2i", 0.1109, 0.1528, 0.9187], ["O", "2i", 0.4832, 0.2887, 0.0041], ["O", "2i", 0.5792, 0.7311, 0.3152], ["O", "2i", 0.419, 0.7953, 0.6068]], "relaxed_in": "r²SCAN+U (U = 1 eV on V)", "starting_structure": "a calculated one from the Materials Project"}, "values": {"band_gap_eV": 2.98, "gap_type": "indirect, but nearly direct", "valence_top_at": "near k = (0.36, 0.24, −0.03)", "conduction_bottom_at": "Γ", "least_direct_gap_eV": 3.01, "least_direct_gap_at": "Γ", "sizes_of_the_largest_moments_within_atomic_spheres_μB": {"V": 2.25}}, "ground_state": {"method": "r²SCAN+U", "program": "dft", "energy_above_hull_meV_per_atom": 21, "band_gap_eV": 1.96, "magnetic_order": "antiferromagnetic"}, "notes_on_the_results": {"notes": ["The remaining notes are on the crystal's structure and ground state.", "The crystal's relaxation moved far from the starting structure.", "Another structure of this formula, one from the Materials Project in space group P2_1/c, lies 8 meV per atom below the crystal."]}, "run_times": {"this_property": ["HSE06 single point with band energies (22 atoms, 36 k-points, bands at 7 k-points, spin-polarised): 69 s on 16 vCPUs (AMD EPYC)."]}}